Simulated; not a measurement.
{"formula": "ZrS2", "space_group": "P-3m1", "property": "point defect", "of": {"defect": "O on S's site"}, "method": {"name": "DD-RSH-CAM supercell at one k-point, with the atoms relaxed from where r²SCAN+rVV10 left them after a search in PBEsol, and corrected for its size, with r²SCAN+rVV10's changes of energy in a larger supercell of 108 atoms", "program": "VASP 6.6.1, with our DFT code for the band gap and the permittivities, and pydefect 0.10.1 for the correction", "known_error": "This sort of defect wasn't checked systematically, but donors' levels deeper than 0.1 eV were 0.4 eV from measured ones on average, and anion vacancies' 0.2 eV; those tests had no larger supercell and no relaxation in the hybrid."}, "notes": ["Charges from +2 to −2 were calculated, in a supercell of 54 atoms whose images lie 11.0 Å apart. There, at one mean-value k-point, away from Γ, VASP relaxed 16 defect structures with PBEsol, and then, with r²SCAN+rVV10, the best at each charge that the defect held. A relaxation stops, often at its first step in the second functional, once it is predicted to gain under 4 meV more in the first or 8 meV in the second, and that gain is counted. One that runs out of steps may have up to 50 meV left. The size correction (after Kumagai and Oba) uses a static permittivity of 6 to 43 by axis.", "An electron that might trap itself beside it wasn't sought. Only the nearest neighbours are listed, so longer bonds may be left out.", "The remaining notes are on the crystal's structure and ground state.", "The gap in r²SCAN+rVV10 is typically 20 to 30% too narrow, by our tests."], "structure": {"cell": {"a": 3.674, "c": 5.862}, "sites": [["Zr", "1a", 0, 0, 0], ["S", "2d", "1/3", "2/3", 0.2461]], "relaxed_in": "r²SCAN+rVV10", "starting_structure": "a calculated one from the Materials Project"}, "values": {"host_band_gap_eV": 1.9, "stable_charges": [0], "transition_levels": []}, "ground_state": {"method": "r²SCAN+rVV10", "program": "our DFT code", "energy_above_hull_meV_per_atom": 0, "magnetic_order": "none"}, "notes_on_the_results": {"notes": ["VASP then relaxed the perfect cell and two of the defect's structures in DD-RSH-CAM, on the same lattice but without dispersion forces. The perfect cell's atoms moved by up to 0.02 Å, which gained 0.09 eV, and the defect's structures were given the same moves beforehand. The valence-band top is the perfect cell's highest level, moved by r²SCAN's step from its k-point to the true top. The gap of 1.90 eV is DD-RSH-CAM's by our DFT code on r²SCAN's structure, plus the 0.05 eV by which relaxing widened it at the cell's k-point. DD-RSH-CAM's share of exact exchange falls from 100% at short range to 12% at long range, which is the inverse of the crystal's electronic permittivity, and is half way between at 0.4 Å. Where a band edge is made of d levels whose shell isn't full, DD-RSH-CAM's gap can be far too wide: by 1 to 3 eV in the monoxides from MnO to NiO (Liu et al., 2020, J. Phys.: Condens. Matter 32, 015502). In our tests it is 0.7 eV too wide in TiO₂, whose shell is empty, and in LiCoO₂, whose cobalt has no moment, it is 6.5 eV where HSE06 gives 4.2.", "With r²SCAN+rVV10, VASP also relaxed the states that are stable or nearly so in a larger supercell, of 108 atoms whose images lie 14.0 Å apart, and corrected them likewise. That changed their energies by 0.00 eV at 0. DD-RSH-CAM wasn't run in that cell, and its energies at those charges are given the same changes.", "The defect is neutral at every Fermi level, with no level found in the gap. No positive state was found to be stable in the gap (though the crossing (+2/0) lies only 0.47 eV inside the valence band). No negative state was found to be stable in the gap.", "Counting from the valence-band top, the study from r²SCAN+rVV10's energies, in HSE06's gap of 1.7 eV, has no level in the gap.", "At a charge of 0, it has 3 Zr at 2.10 Å, where S had 3 Zr at 2.55 Å, and lies 0.8 Å off the site.", "The defect's own relaxation in DD-RSH-CAM gained 0.02 eV at +2 and 0.01 eV at 0."]}, "run_times": {"this_property": ["Our DFT code, r²SCAN DFPT permittivity and Born charges with their ground state (3 atoms, 288 k-points, 288-point k-mesh for the density and further k-points of its own for the field's response): 11 s on 4 vCPUs (AMD EPYC).", "Our DFT code, RPA@r²SCAN dielectric matrix at one q-point with its ground state (3 atoms, 9 k-points, 615 empty bands, 150 eV screening cutoff): 2 s on 4 vCPUs (AMD EPYC).", "Our DFT code, DD-RSH-CAM single point (3 atoms, 288 k-points): 11 s on 16 vCPUs (AMD EPYC).", "Our DFT code, DD-RSH-CAM's screened stand-in single point with band energies (3 atoms, 288 k-points, bands at 3 k-points): 20 s on 16 vCPUs (AMD EPYC).", "Our DFT code, r²SCAN single point, 2 runs (3 atoms): 5 s (144 k-points) and 6 s (700 k-points) on 4 vCPUs (AMD EPYC).", "Our DFT code, r²SCAN single point with band energies, 3 runs (3 atoms): from 3 s (144 k-points, bands at 41 k-points) to 6 s (144 k-points, bands at 127 k-points) on 4 vCPUs (AMD EPYC), summing to 13 s.", "Our DFT code, HSE06 single point with band energies (3 atoms, 288 k-points, bands at 3 k-points): 21 s on 16 vCPUs (AMD EPYC).", "Our DFT code, r²SCAN DFPT Γ-point phonons, permittivity and Born charges with their ground state (3 atoms, 288 k-points, 288-point k-mesh for the density and further k-points of its own for the field's response): 17 s on 4 vCPUs (AMD EPYC).", "pydefect, finite-size charge corrections, 19 runs: 2 to 3 s each on 4 vCPUs, summing to 42 s.", "Its runs, timed or not, include those on the perfect crystal, and the semilocal search for the defect's structures."]}}